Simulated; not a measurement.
{"series": "elimination from an adsorbed fragment, as the site changes (reaction: SiCl₃* + H* → SiCl₂* + HCl(g); crystal: Si; face: (001)-2×1; cover of the other sites: H)", "what_changes": "the site", "about": "These values are gathered from the members' own records, and the series may have further members that aren't given here. A pair of members is compared in the methods that have both. The methods disagree on it if two put it in opposite orders, each by more than any stated margin, and it's otherwise too close to tell if one is within that margin. Signs are counted likewise. A percentage is null where the mean size is within the margin. Agreement between methods doesn't show that they're right.", "quantities": [{"quantity": "the reaction energy, in eV", "methods_and_checks": [{"for": ["at neighbouring atoms of two dimers in one row (Si–SiCl₃ and Si–H)"], "about": "Plane-wave PAW DFT on slabs in the DFT code, with no zero-point terms. A learned potential proposed the structures, r²SCAN+rVV10 converged them, and any other method is a single point on those. This sort of step hasn't been checked against measurements. Where 17 of our saddles' energies from the gas were set against experiments, mostly for small molecules on silicon and metals, r²SCAN+rVV10 was off by 0.38 eV on average (70% of their mean size), and too low in 16. On the same structures the error was 0.30 eV (55%) in rev-vdW-DF2, 0.28 eV (51%) in RPBE. RPBE has no dispersion term, so can put a state that dispersion binds, as it does a large adsorbed molecule, far too high. The methods' agreement is therefore also counted without it."}, {"for": ["at the two atoms of one dimer (Si–SiCl₃ and Si–H)"], "about": "Plane-wave PAW DFT on slabs in the DFT code, with no zero-point terms. A learned potential proposed the structures, r²SCAN+rVV10 converged them, and any other method is a single point on those. This sort of step hasn't been checked against measurements. Where 17 of our saddles' energies from the gas were set against experiments, mostly for small molecules on silicon and metals, r²SCAN+rVV10 was off by 0.38 eV on average (70% of their mean size), and too low in 16. On the same structures the error was 0.30 eV (55%) in rev-vdW-DF2, 0.28 eV (51%) in RPBE. RPBE has no dispersion term, so can put a state that dispersion binds, as it does a large adsorbed molecule, far too high. The methods' agreement is therefore also counted without it. A value “on a cluster” is a hybrid's on the slab, corrected to the named method on a cluster that is cut from it, and so isn't independent of that hybrid's."}], "members": [{"member": "at neighbouring atoms of two dimers in one row (Si–SiCl₃ and Si–H)", "note": "Its own record lists a doubt. Its largest rise ends at a product far above its lowest.", "r²SCAN+rVV10": 2.11, "HSE06-D3(BJ)": 2.1, "rev-vdW-DF2": 1.94, "RPBE": 1.54}, {"member": "at the two atoms of one dimer (Si–SiCl₃ and Si–H)", "r²SCAN+rVV10": 2.35, "CCSD(T) on a cluster": 2.48, "HSE06-D3(BJ)": 2.39, "rev-vdW-DF2": 2.23, "RPBE": 1.79, "ωB97M-V": 2.56}], "agreement": {"margin": 0.03, "all methods but RPBE and CCSD(T) on a cluster": {"on_each_member's_sign": {"agree": 2, "disagree": 0}, "on_each_pair's_order": {"agree": 1, "disagree": 0}}, "all methods": {"on_each_member's_sign": {"agree": 2, "disagree": 0}, "on_each_pair's_order": {"agree": 1, "disagree": 0}}, "HSE06-D3(BJ) against r²SCAN+rVV10": {"on_each_member's_sign": {"agree": 2, "disagree": 0}, "on_each_pair's_order": {"agree": 1, "disagree": 0}, "mean_difference": 0.015, "mean_absolute_difference_as_percent_of_the_mean_size": 1.1, "mean_absolute_difference_in_changes_between_members_as_percent_of_their_mean_size": 20.8}, "rev-vdW-DF2 against r²SCAN+rVV10": {"on_each_member's_sign": {"agree": 2, "disagree": 0}, "on_each_pair's_order": {"agree": 1, "disagree": 0}, "mean_difference": -0.145, "mean_absolute_difference_as_percent_of_the_mean_size": 6.5, "mean_absolute_difference_in_changes_between_members_as_percent_of_their_mean_size": 20.8}, "RPBE against r²SCAN+rVV10": {"on_each_member's_sign": {"agree": 2, "disagree": 0}, "on_each_pair's_order": {"agree": 1, "disagree": 0}, "mean_difference": -0.565, "mean_absolute_difference_as_percent_of_the_mean_size": 25.3, "mean_absolute_difference_in_changes_between_members_as_percent_of_their_mean_size": 4.2}}}]}